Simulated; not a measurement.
{"formula": "ZrCuAu", "space_group": "P-6m2", "property": "optical response and colour of a metal", "method": {"name": "r²SCAN", "program": "dft", "known_error": "In our tests on 21 metals, its reflectance near 633 nm missed the measured one by 4 percentage points in the median, but by 19 to 28 in copper, TiN and AuAl₂, and in an earlier test by 38 in VN."}, "notes": ["The spectrum is that of independent particles, without local fields or spin–orbit coupling. The free electrons' damping isn't calculated, but taken as 0.1 eV. The transitions between bands are smeared by 0.1 eV, and their lifetimes, which would smooth peaks and dips, are left out.", "A reflectance is a flat surface's at normal incidence, and the colour is that of its mirror reflection in daylight. They and ε are means over polarisations. The film is free-standing and has that mean ε, and the sunlight is AM1.5G. The sphere is far smaller than the wavelength, and a value for a range is a mean over photon energy.", "r²SCAN puts the filled d bands of Cu and Au too high, so any transitions from them begin too low, in a true metal by some tenths of an eV.", "The lowest plasmon is taken as the first energy at which ε₁ rises through zero with an ε₂ under 2, or under 5 if that zero is sharp. The strongest peak of energy loss can lie far higher. Over 8 eV ε₁ often grazes zero, so the plasmon can be many eV wide, and another zero could have counted. Its energy hasn't been tested against measurement."], "structure": {"cell": {"a": 4.481, "c": 2.919}, "sites": [["Zr", "1a", 0, 0, 0], ["Cu", "1d", "1/3", "2/3", 0.5], ["Au", "1f", "2/3", "1/3", 0.5]], "relaxed_in": "r²SCAN", "starting_structure": "a calculated one from the Alexandria database"}, "values": {"unscreened_plasma_energy_of_free_electrons_eV": 4.93, "least_unscreened_plasma_energy_over_polarisations_eV": 4.55, "polarisation_of_plasmon_and_onset": "along c", "lowest_plasmon_eV": 12.24, "interband_onset_eV": null, "reflectance_percent": {"450 nm": 56, "550 nm": 60, "633 nm": 58, "650 nm": 59}, "permittivity_at_633_nm": {"ε1": -6.6, "ε2": 22}, "interband_ε2": {"0.5 eV": 50, "0.75 eV": 44, "1 eV": 36, "1.25 eV": 46, "1.5 eV": 33, "2 eV": 22, "3 eV": 12, "5 eV": 5.9}, "plasmonic_quality_−ε1/ε2_at_633_nm": 0.3, "colour_CIELAB": {"L*": 81, "a*": 0, "b*": 3, "C*": 3}, "sunlight_absorbed_by_an_opaque_piece_percent": 37, "daylight_through_a_10_nm_film_percent": 23, "width_of_hyperbolic_range_eV": 0.0, "absorption_of_a_small_sphere_in_water_um2_per_um3": {"400 to 700 nm": 15, "700 to 1350 nm": 4.7}, "mean_interband_ε2_from_800_to_2500_nm": 42}, "ground_state": {"method": "r²SCAN", "program": "dft", "energy_above_hull_meV_per_atom": 55, "magnetic_order": "none"}, "notes_on_the_results": {"notes": ["The free electrons' plasma energy is 4.93 eV (4.6 across c and 5.6 along c). The plasmon is given for light polarised along c, where the crystal conducts best. That polarisation's ε₁ first rises through zero at 0.85 eV, but with an ε₂ of 51 that is too damped to count as a plasmon. The lowest zero that is sharp, or has little loss, is the plasmon at 12.24 eV.", "Up to 8 eV, the mean ε₂ of the transitions between bands has local peaks of 47 at 1.3 eV and 9.2 at 5.6 eV. For light polarised along c, the ε₂ of the transitions between bands is already over 1 at 0.3 eV, the lowest energy that is looked at, so no onset is given. A clear window, in which it stays under 1 just above the plasmon, is looked for only where the plasmon lies under 5 eV.", "At 633 nm, by axis, ε is 0.43 + 17i across c and −21 + 33i along c. Depending on the polarisation, it reflects 50% across c and 74% along c, a contrast of 23 points by the unrounded values.", "Between 0.5 and 5 eV, a small sphere of it in water absorbs with its most prominent peak at 4.76 eV, where its cross-section for each volume is 75 μm² per μm³ and ε is −3.0 + 6.3i for the polarisation that absorbs most. The sphere's plasmon needs ε₁ near −3.5 and a small ε₂.", "From 4.85 eV to 5.70 eV, ε₁ is negative for one polarisation and positive for another, and that is the widest of several such stretches. But to count as hyperbolic it has to be larger in size than ε₂ in both, and no such range is 0.05 eV wide. Within that stretch it comes nearest at 5.58 eV, where ε is 2.3 + 8.8i across c and −2.1 + 8.3i along c."]}, "run_times": {"this_property": ["r²SCAN single point with independent-particle optics (3 atoms, 1,500 k-points, 47 bands, k·p interpolation between the k-points): 32 s on 4 vCPUs (AMD EPYC)."]}}